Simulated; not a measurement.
{"formula": "CoSe2", "space_group": "Pnnm", "property": "dilute substitutional solute", "of": {"solute": "Zr"}, "method": {"name": "r²SCAN supercell, relaxed in a fixed cell and corrected for its strain", "program": "dft", "known_error": "In pure non-magnetic metals, plain r²SCAN missed 22 measured heats of solution by 0.13 eV on average and up to 0.5, 32 changes of volume by 0.6 Å³ and up to 3.8, with transition metals' the worst, and 18 bindings with a vacancy by 0.07 eV and up to 0.2, and all three heats at saturation were 0.3 to 0.7 eV too high; no compound was checked; no magnet was checked in this functional."}, "notes": ["One atom of Zr took the place of one of Co or Se in a ferromagnetic supercell of 48 atoms that repeats every 9.7 Å, and the atoms were relaxed in the fixed cell. Each of two unlike sites was calculated.", "The remaining notes are on the crystal's structure and ground state.", "Without a U, r²SCAN can turn an insulating sulfide or selenide with moments into a metal, as r²SCAN did GaV₄S₈ in our tests, though most such metals had no gap in HSE06 either.", "r²SCAN can give a metal moments that are too large, or that the real one lacks, and can choose the wrong order."], "values": {"replaces": "Co", "heat_of_solution_from_its_element_eV": -1.94, "chemical_potential_of_the_replaced_atom_for_that_heat_from_its_element_eV": -1.01, "heat_of_solution_at_saturation_eV": 2.8, "change_of_volume_Å3_per_solute_atom": 24.0}, "structure": {"cell": {"a": 4.859, "b": 5.875, "c": 3.659}, "sites": [["Co", "2a", 0, 0, 0], ["Se", "4g", 0.2055, 0.3749, 0]], "relaxed_in": "r²SCAN", "starting_structure": "a calculated one from the Materials Project"}, "ground_state": {"method": "r²SCAN", "program": "dft", "energy_above_hull_meV_per_atom": 0, "magnetic_order": "ferromagnetic"}, "notes_on_the_results": {"notes": ["Its heat of solution on Co is −1.94 eV, counted from ω-Zr (space group P6/mmm, lower in r²SCAN than its usual form), so dissolving it gives off heat. That is for the growth of the host that favours the solute most, with a chemical potential, counted from the element at 0 K, of −1.01 eV for Co, in equilibrium with elemental Se. The heat would be −0.49 eV on Se, in the growth that favours each. So those differences needn't be site preferences. The Zr prefers the site of Co to that of Se by 1.77 eV where the host is grown poorest in Co, and the site of Co to that of Se by 0.80 eV where it is poorest in Se. At saturation the heat on Co is 2.80 eV, with chemical potentials, counted from the elements at 0 K, of −4.09 eV for Zr and −0.36 eV for Co, in equilibrium with solid ZrSe₂ from the Materials Project. The higher the heat at saturation, the less dissolves.", "With the Zr on Co, relaxing moves the nearest atoms: 6 Se by 0.18 Å outwards on average. The Zr stays on the site, and as nearest neighbours has 6 Se at 2.57 to 2.64 Å. By the cell's stress and the host's bulk modulus, each atom of Zr would swell the crystal by 24.0 Å³, or 138% of a mean atom's volume. For the fixed cell's strain, 0.14 eV has been taken off its energy there. For a large misfit, larger cells changed the heats by up to 0.2 eV in our three tests, and may change them by more. The Zr has next to no moment. It changes the crystal's net moment by −0.61 μB.", "On Se the Zr would change the volume by +0.5 Å³, and has 3 Co at 2.44 to 2.59 Å and 1 Se at 2.65 Å.", "No site between the atoms was calculated. Each cell was relaxed again after the Zr had been pushed 0.3 Å off its place, so that no symmetry could hold it. That gained no more than 0.02 eV. A lower form may still have been missed. Zero-point motion and the entropy of vibrations are left out."]}, "run_times": {"this_property": ["Choice of a supercell: 3 s on 16 vCPUs (AMD EPYC).", "r²SCAN single point, 9 runs (spin-polarised): from 16 s (6 atoms, 1,536 k-points) to 6.8 min (48 atoms, 192 k-points) on 16 vCPUs (AMD EPYC), summing to 16 min.", "r²SCAN relaxation in a fixed cell, 6 runs (48 atoms, 3×3×3 k-mesh, spin-polarised): from 60 s (4 steps) to 6.0 min (7 steps) on 16 vCPUs (AMD EPYC), summing to 16 min.", "Together these used 8.6 vCPU-hours.", "Its runs, timed or not, include those on the perfect crystal, but not any shared ones behind its elements' energies and its competing phases."]}}